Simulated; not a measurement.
{"title": "the first reaction of H₂O₂ near the Si–Ge dimer bond of (*Ge)(*GeH)(*Si)SiH, on Si₀.₅Ge₀.₅(100)-(2×1), with one H on each dimer atom, at site 2", "sort": "an etchant's first reaction at a bond", "process": "chemical etching, by neutral molecules or atoms in a vacuum, with no ions, light or solvent", "equation": "the surface + H₂O₂(g) → H₂O (near the surface, with no covalent bond to it) + O (on its neighbour Ge41 and the site's own Si49), with the surface's Ge41–Si49 parted", "notation": "A star marks an atom that is bound to the rest of the solid, a dot a dangling bond, and (g) one molecule or atom in the gas.", "surface": "Si₀.₅Ge₀.₅(100)-(2×1), with one H on each dimer atom.", "molecules": ["H₂O₂, hydrogen peroxide"], "method": {"slab": "The slab was cut from the bulk crystal, with 7 atomic layers and an H-capped back. The lowest 2 layers and their H are held. For this record DFT relaxed all but the 32 held atoms of the slab's 80 (Ge₂₈Si₂₈H₂₄), in a periodic cell of 11.07 by 11.07 Å at 90° (1.22 nm²) that is 25 Å high.", "dft": "Plane-wave PAW DFT, with a cutoff of 540 eV (around which the plane waves fade out), a 2×2 mesh of k-points shifted from Γ by 0.5 and 0.5 of a step, Gaussian smearing of 0.01 eV and a dipole correction. Each gas is one molecule in a box, at the same cutoff. Structures were converged on r²SCAN+rVV10's own forces, to 0.03 eV/Å unless a doubt says otherwise, by our optimiser, in which a learned potential only chooses the next point. Each energy is then a single point with a search for lower electronic states, magnetic ones included. The values in HSE06-D3(BJ), rev-vdW-DF2 and RPBE are such single points on r²SCAN+rVV10's structures, and not those methods' own minima or saddles. RPBE has no dispersion term, so can put a state that dispersion binds, as it does a large adsorbed molecule, far too high.", "search": "Paths were searched with the potential PET-MAD (PET-MAD-S 1.6, learned from r²SCAN without spin), with D3(BJ) added. From 3 choices of reacting atoms it relaxed 112 poses with the bonds half made, tried to climb from 17 of them to saddles, and drove the bonds from 10 other starts, and found 14 paths, repeats included. The choices were of these sorts: end on; side on. 6 of the lowest paths were then tried in DFT. Each saddle has a negative curvature in DFT, and was followed down on both sides. A lower path, or another reaction altogether, may exist. Any barrier between the gas and the path's start wasn't searched for in DFT. Beside those counts, a second search from 40 new starts, with another learned potential, offered DFT no further path. Paths that begin after some other reaction were refused. DFT also relaxed an adsorbed form that an earlier search had met on this surface, for this step or another. That gave the adsorbed complex. ", "clusters": "A value “on a cluster” is the slab's in HSE06-D3(BJ), plus the named method's less HSE06-D3(BJ)'s on H18Ge6O2Si3, which is cut from each structure around the reacting atoms, with H on its 12 cut bonds. A gas is its own cluster. Those runs are the DFT code's, all-electron and scalar-relativistic, with the functionals in x2c-TZVPPall with added diffuse functions, and with no counterpoise correction. Whatever the cluster leaves out, such as most of a molecule's binding by dispersion, stays the hybrid's. As a test of the cut, the change from r²SCAN+rVV10 to HSE06-D3(BJ) in the barrier differs by 0.01 eV between cluster and slab, or 2% of that value.", "zero_point_terms": "They are harmonic, from the vibrations of 14 atoms at and around the reacting bonds, with all the others held.", "warnings": "The optimiser's points go through the program's interface for dynamics, which can warn of a trajectory's energy whenever the search jumps to an unrelated structure. A real change of electronic state at a given structure shows against its single point, and is then listed as a doubt."}, "known_errors": ["Where 17 saddles from the same search were set against experiments, mostly for small molecules on silicon and metals, r²SCAN+rVV10's energy from the gas was off by 0.38 eV on average (70% of their mean size), and too low in 16. Against seven measured activation energies of eliminations from silanes, halodisilanes and germanes in the gas, r²SCAN+rVV10 with zero-point terms was off by 0.18 eV on average (8%), and missed our mark on the changes between like reactions (0.28 eV off, or about 100% of their mean size). On those molecules ωB97M-V (7%) and CCSD(T) (5%) met our marks. The highest step of one atom's removal didn't predict the measured activation energies of eight whole etches of Si and SiO₂, and missed our mark. Three of those, all by halogens or their atoms, had a stage for which no path to a stable product was found, and the other five were off by 0.8 eV on average (about 80%).", "In a random 44 steps with a whole barrier, a harder search from another seed moved that by a mean 0.04 eV (3%), and lowered no highest saddle by over 0.05 eV, but in two it found only a barrier 0.3 or 0.5 eV (5 or 48%) higher. Of eight with a partial or stray path, it lowered one by 1.05 eV (75% of those barriers' mean). Of 11 with no barrier, it gave a saddle in one. ", "Energies are electronic ones, extrapolated to no smearing, with no zero-point, thermal or entropy terms and no spin–orbit coupling. They hold for this slab and coverage, and the slab's size wasn't varied for this case.", "Only this bond was searched, so the etchant may react more easily at another. "], "doubts": ["The alloy is one random arrangement, with each layer half Ge and every dimer Si–Ge, whereas Ge gathers at a real face."], "reacting_bonds": {"mechanism_searched": "A search for the cleavage of just this bond found no path from the whole etchant and surface. So this one asked only for one O–O bond's parting beside it, and the equation tells what followed.", "bonds_to_break": ["O81–O82"], "other_pairs_that_may_bond_or_part": ["Ge41–Si49", "Ge41–O81", "Si49–O81", "O81–H83", "O82–H83"]}, "outcome": "One saddle was found on the path. ", "values": [{"quantity": "barrier", "definition": "The energy of the saddle less that of the adsorbed complex. The path itself starts 0.13 eV above the latter, and no barrier between those two was calculated.", "eV": {"r²SCAN+rVV10": 0.71, "HSE06-D3(BJ)": 1.11, "rev-vdW-DF2": 0.55, "RPBE": 0.8, "ωB97M-V on a cluster": 1.35}, "agreement": "The slab's 3 methods with dispersion span 0.56 eV, or 79% of r²SCAN+rVV10's value.", "zero_point_term_to_add_eV": {"r²SCAN+rVV10": -0.05}}, {"quantity": "saddle's energy from the gas", "definition": "The energy of the saddle less that of the reactants apart. It's negative where the saddle lies below the gas's level.", "eV": {"r²SCAN+rVV10": 0.39, "HSE06-D3(BJ)": 0.84, "rev-vdW-DF2": 0.27, "RPBE": 0.91, "ωB97M-V on a cluster": 1.05}, "agreement": "The slab's 3 methods with dispersion agree on the sign, and span 0.57 eV, or 146% of r²SCAN+rVV10's value. RPBE, without dispersion, has the same sign as r²SCAN+rVV10.", "zero_point_term_to_add_eV": {"r²SCAN+rVV10": -0.02}}, {"quantity": "reverse barrier", "definition": "The energy of the saddle less that of the path's end.", "eV": {"r²SCAN+rVV10": 4.73, "HSE06-D3(BJ)": 5.0, "rev-vdW-DF2": 4.32, "RPBE": 4.32, "ωB97M-V on a cluster": 5.45}, "agreement": "The slab's 3 methods with dispersion span 0.68 eV, or 14% of r²SCAN+rVV10's value.", "zero_point_term_to_add_eV": {"r²SCAN+rVV10": -0.04}}, {"quantity": "largest rise", "definition": "Each method's own largest rise from one state to a later one, between the reactants and the products, among the states that it calculated. In r²SCAN+rVV10 it's from the adsorbed complex to the saddle.", "eV": {"r²SCAN+rVV10": 0.71, "HSE06-D3(BJ)": 1.11, "rev-vdW-DF2": 0.55, "RPBE": 0.91, "ωB97M-V on a cluster": 1.35}, "agreement": "The slab's 3 methods with dispersion span 0.56 eV, or 79% of r²SCAN+rVV10's value.", "zero_point_term_to_add_eV": {"r²SCAN+rVV10": -0.05}}, {"quantity": "adsorption energy", "definition": "The energy of the adsorbed complex less that of the reactants apart. It's negative where the gas binds, before it reacts. Only places near the reacting sites were searched.", "eV": {"r²SCAN+rVV10": -0.32, "HSE06-D3(BJ)": -0.28, "rev-vdW-DF2": -0.28, "RPBE": 0.11, "ωB97M-V on a cluster": -0.29}, "agreement": "The slab's 3 methods with dispersion agree on the sign, and span 0.04 eV, or 12% of r²SCAN+rVV10's value. RPBE, without dispersion, has the opposite sign to r²SCAN+rVV10.", "zero_point_term_to_add_eV": {"r²SCAN+rVV10": 0.03}}, {"quantity": "reaction energy", "definition": "The energy of the path's end less that of the reactants apart. It's negative where the step releases energy. The product is the minimum in which this path ends, and may not be the lowest.", "eV": {"r²SCAN+rVV10": -4.34, "HSE06-D3(BJ)": -4.17, "rev-vdW-DF2": -4.05, "RPBE": -3.41, "ωB97M-V on a cluster": -4.4}, "agreement": "The slab's 3 methods with dispersion agree on the sign, and span 0.29 eV, or 7% of r²SCAN+rVV10's value. RPBE, without dispersion, has the same sign as r²SCAN+rVV10.", "zero_point_term_to_add_eV": {"r²SCAN+rVV10": 0.02}}], "rate_constants": {"about": "log₁₀ of rates in s⁻¹ over one saddle at one site, by harmonic transition-state theory. Each takes its method's energies, and r²SCAN+rVV10's quantum vibrations of the atoms that the zero-point terms cover, with those under 50 cm⁻¹ raised to that. The spread is that of the methods with dispersion. It isn't the whole error, since tunnelling, other paths, anharmonic motion and the other atoms' entropy are left out. None is given where a barrier is too low for the theory, or from a molecule that the method binds by under 3kT. They haven't been checked against measurements, and aren't rates of growth or etching.", "tables": [{"of": "From the gas over the saddle. It's for a free site and an ideal gas at 1 Torr, and holds while adsorbed molecules mostly desorb again. None is given where they would mostly fill the site.", "rates": [{"celsius": 25, "log10_per_second": {"r²SCAN+rVV10": -4.5, "HSE06-D3(BJ)": -12.0, "rev-vdW-DF2": -2.5, "RPBE": -13.3, "ωB97M-V on a cluster": -15.7}, "spread_in_decades": 13.2}, {"celsius": 250, "log10_per_second": {"r²SCAN+rVV10": -1.6, "HSE06-D3(BJ)": -5.8, "rev-vdW-DF2": -0.4, "RPBE": -6.6, "ωB97M-V on a cluster": -7.9}, "spread_in_decades": 7.5}, {"celsius": 600, "log10_per_second": {"r²SCAN+rVV10": 0.2, "HSE06-D3(BJ)": -2.3, "rev-vdW-DF2": 0.9, "RPBE": -2.8, "ωB97M-V on a cluster": -3.6}, "spread_in_decades": 4.5}]}, {"of": "From the adsorbed complex over the saddle. The molecule can desorb instead, so this doesn't rank gases by how readily they react.", "rates": [{"celsius": 25, "log10_per_second": {"r²SCAN+rVV10": 0.7, "HSE06-D3(BJ)": -6.1, "rev-vdW-DF2": 3.4, "RPBE": null, "ωB97M-V on a cluster": -10.1}, "spread_in_decades": 13.5}, {"celsius": 250, "log10_per_second": {"r²SCAN+rVV10": 5.5, "HSE06-D3(BJ)": 1.7, "rev-vdW-DF2": 7.1, "RPBE": null, "ωB97M-V on a cluster": -0.6}, "spread_in_decades": 7.7}, {"celsius": 600, "log10_per_second": {"r²SCAN+rVV10": 8.2, "HSE06-D3(BJ)": 5.8, "rev-vdW-DF2": 9.1, "RPBE": null, "ωB97M-V on a cluster": 4.5}, "spread_in_decades": 4.6}]}, {"of": "Backwards from the path's end over the saddle.", "rates": [{"celsius": 25, "log10_per_second": {"r²SCAN+rVV10": -67.2, "HSE06-D3(BJ)": -71.7, "rev-vdW-DF2": -60.2, "RPBE": -60.2, "ωB97M-V on a cluster": -79.4}, "spread_in_decades": 19.2}, {"celsius": 250, "log10_per_second": {"r²SCAN+rVV10": -33.1, "HSE06-D3(BJ)": -35.7, "rev-vdW-DF2": -29.1, "RPBE": -29.1, "ωB97M-V on a cluster": -40.0}, "spread_in_decades": 10.9}, {"celsius": 600, "log10_per_second": {"r²SCAN+rVV10": -15.0, "HSE06-D3(BJ)": -16.5, "rev-vdW-DF2": -12.6, "RPBE": -12.6, "ωB97M-V on a cluster": -19.1}, "spread_in_decades": 6.5}]}]}, "states": {"about": "All of these are r²SCAN+rVV10's, unless a key names another method. An atom's number is its place in the cell, and a bonded neighbour is any atom within about 1.3 times the sum of the covalent radii, which at a saddle can be a mere contact. Energies count from the surface before the step, with any arriving gas far away. An imaginary wavenumber is from DFT's curvature along a direction that the optimiser's model gave, so its size is a lower limit. Stiff vibrations are the harmonic ones above 1300 cm⁻¹, of the atoms around the reacting bonds alone. Bader's charges are left out where their basins were doubtful, and on a slab with covalent bonds between like atoms, where their signs can mislead. Löwdin's are on another scale, and are too positive by the electrons that their orbitals miss, as their mean shows. A slab's gap and edges are those of the whole thin slab at its k-points, surface states and underside included, so they aren't the material's own. Those points omit Γ, so they can overstate even the slab's gap, and serve only to compare states. Where a molecule has no bound empty level, its LUMO is a state of its box. The dipole is the whole cell's, and is positive where its positive end is on top.", "in_order": [{"state": "the surface before the step", "is": "a minimum", "lengths_Å": {"Ge41–Si49": 2.4}, "stiff_vibrations_per_cm": [2055, 2061, 2160], "bonded_neighbours_Å": {"Ge41": "Si49 2.40, Ge36 2.43, Ge56 2.44, Ge33 2.45", "Si49": "H73 1.49, Si42 2.36, Ge41 2.40, Ge52 2.45"}, "loewdin_charges_e": {"Ge41": -0.01, "Si49": 0.2, "mean of all atoms": 0.03}, "gap_eV": {"r²SCAN+rVV10": 1.68, "HSE06-D3(BJ)": 2.07}, "band_edges_from_the_vacuum_eV": {"r²SCAN+rVV10": {"highest_filled": -5.06, "lowest_empty": -3.38}, "HSE06-D3(BJ)": {"highest_filled": -5.27, "lowest_empty": -3.2}}, "dipole_e_Å": 0.01}, {"state": "the arriving gas", "is": "a molecule of H₂O₂", "lengths_Å": {"O81–O82": 1.45, "O81–H83": 0.97, "O82–H83": 1.88}, "stiff_vibrations_per_cm": [1335, 1441, 3755, 3759], "bonded_neighbours_Å": {"O81": "H83 0.97, O82 1.45", "O82": "H84 0.97, O81 1.45", "H83": "O81 0.97"}, "loewdin_charges_e": {"O81": -0.36, "O82": -0.36, "H83": 0.44, "mean of all atoms": 0.04}, "homo_lumo_gap_eV": {"r²SCAN+rVV10": 5.96, "HSE06-D3(BJ)": 7.36}}, {"state": "the adsorbed complex", "is": "a minimum off the path, the lowest that was found with the gas whole, which may lie at another site", "energy_eV": -0.32, "lengths_Å": {"O81–O82": 1.45, "O81–H83": 0.97, "O82–H83": 1.89, "H84–H80": 1.82, "H83–Si53": 2.88}, "stiff_vibrations_per_cm": [1354, 1423, 1993, 2054, 2185, 3622, 3676], "bonded_neighbours_Å": {"Si53": "H77 1.50, Ge46 2.39, Ge45 2.39, Ge50 2.44", "H80": "Ge56 1.55", "O81": "H83 0.97, O82 1.45", "O82": "H84 0.97, O81 1.45", "H83": "O81 0.97", "H84": "O82 0.97"}, "loewdin_charges_e": {"Si53": 0.21, "H80": -0.06, "O81": -0.35, "O82": -0.34, "H83": 0.42, "H84": 0.42, "mean of all atoms": 0.03}, "gap_eV": {"r²SCAN+rVV10": 1.67, "HSE06-D3(BJ)": 2.07}, "dipole_e_Å": -0.06}, {"state": "the path's start", "is": "a minimum", "energy_eV": -0.19, "lengths_Å": {"O81–O82": 1.45, "Ge41–Si49": 2.4, "Ge41–O81": 3.46, "Si49–O81": 2.86, "O81–H83": 0.97, "O82–H83": 1.89}}, {"state": "the saddle", "is": "a saddle", "energy_eV": 0.39, "lengths_Å": {"O81–O82": 1.7, "Ge41–Si49": 2.52, "Ge41–O81": 2.77, "Si49–O81": 1.94, "O81–H83": 0.97, "O82–H83": 2.03}, "imaginary_wavenumber_per_cm": 430, "stiff_vibrations_per_cm": [2027, 2050, 2113, 3631, 3682], "bonded_neighbours_Å": {"Ge41": "Ge56 2.45, Ge36 2.46, Ge33 2.47, Si49 2.52", "Si49": "H73 1.50, O81 1.94, Si42 2.36, Ge52 2.51, Ge41 2.52", "O81": "H83 0.97, Si49 1.94", "O82": "H84 0.97", "H83": "O81 0.97"}, "loewdin_charges_e": {"Ge41": -0.02, "Si49": 0.43, "O81": -0.4, "O82": -0.45, "H83": 0.44, "mean of all atoms": 0.03}, "gap_eV": {"r²SCAN+rVV10": 0.84, "HSE06-D3(BJ)": 1.35}, "dipole_e_Å": -0.03}, {"state": "the path's end", "is": "a minimum", "energy_eV": -4.34, "lengths_Å": {"O81–O82": 3.59, "Ge41–Si49": 3.08, "Ge41–O81": 1.81, "Si49–O81": 1.63, "O81–H83": 3.2, "O82–H83": 0.96}, "stiff_vibrations_per_cm": [1622, 2045, 2078, 2185, 3754, 3856], "bonded_neighbours_Å": {"Ge41": "O81 1.81, Ge56 2.41, Ge33 2.44, Ge36 2.45", "Si49": "H73 1.49, O81 1.63, Si42 2.35, Ge52 2.45", "O81": "Si49 1.63, Ge41 1.81", "O82": "H83 0.96, H84 0.96", "H83": "O82 0.96"}, "loewdin_charges_e": {"Ge41": 0.48, "Si49": 0.76, "O81": -0.76, "O82": -0.7, "H83": 0.42, "mean of all atoms": 0.03}, "gap_eV": {"r²SCAN+rVV10": 1.8, "HSE06-D3(BJ)": 2.21}, "dipole_e_Å": 0.03}]}, "structures": {"about": "Positions in Å of the reacting groups and the atoms that hold them, with the vacuum along +z. The minima and saddles are r²SCAN+rVV10's. The slab is periodic in its plane, so two bonded atoms may be printed a cell apart.", "the path's start": "Ge33 2.75 5.50 12.64; Ge36 5.54 2.77 12.36; Ge41 4.26 4.07 13.97; Si42 6.99 6.82 13.88; Si49 6.14 5.01 15.14; Ge52 7.83 3.26 15.12; Ge56 3.25 2.18 15.14; H73 5.93 5.28 16.59; O81 4.19 6.97 15.85; O82 5.05 7.83 16.64; H83 3.84 6.38 16.53; H84 4.48 8.61 16.73", "the saddle": "Ge33 2.74 5.47 12.62; Ge36 5.57 2.78 12.39; Ge41 4.23 4.07 14.00; Si42 7.02 6.84 13.86; Si49 6.10 5.19 15.27; Ge52 7.76 3.30 15.12; Ge56 3.26 2.15 15.16; H73 6.40 5.30 16.73; O81 4.53 6.26 15.67; O82 4.99 7.55 16.68; H83 4.02 5.79 16.35; H84 4.27 8.14 16.43", "the path's end": "Ge33 2.68 5.51 12.58; Ge36 5.56 2.82 12.42; Ge41 4.01 3.97 13.92; Si42 7.05 6.84 13.87; Si49 6.38 5.22 15.44; Ge52 7.87 3.30 15.21; Ge56 3.15 2.08 15.15; H73 6.61 5.72 16.82; O81 4.79 4.87 15.29; O82 5.51 8.17 16.49; H83 4.74 7.69 16.79; H84 5.31 9.10 16.67"}, "run_times": ["search for the step's paths with the learned potential PET-MAD and D3(BJ), 2 runs (84 atoms): 1,205 to 5,697 s each on 16 vCPUs (AMD EPYC).", "starts for a second search with the learned potential PET-MAD and D3(BJ), 2 runs (84 atoms): 140 to 236 s each on 8 vCPUs (AMD EPYC).", "searches for saddles and their ends with a learned potential, and not DFT, 2 runs (84 atoms): 128 to 201 s each on one shared H100.", "r²SCAN+rVV10 relaxation, with the learned potential PET-MAD choosing the steps, 14 runs (80 to 84 atoms): 41 to 163 s each on 16 vCPUs (AMD EPYC, AMD EPYC 9755, Intel Xeon, Intel Xeon 6975P-C).", "r²SCAN+rVV10 single point, with a search for lower electronic states, 20 runs (80 to 84 atoms): 64 to 204 s each on 16 vCPUs (AMD EPYC, AMD EPYC 9755, Intel Xeon).", "r²SCAN+rVV10 relaxation of a molecule in the DFT code, with the learned potential PET-MAD choosing the steps (4 atoms): 34 s on 8 vCPUs (Intel Xeon).", "r²SCAN+rVV10 single point of a molecule in the DFT code, with a search for lower electronic states (4 atoms): 22 s on 8 vCPUs (AMD EPYC).", "r²SCAN+rVV10 search for saddles and their ends in the DFT code, with the learned potential PET-MAD choosing the steps, 2 runs (84 atoms): 1,912 to 3,584 s each on 16 vCPUs (AMD EPYC, Intel Xeon).", "search for the lowest product with the learned potential PET-MAD and D3(BJ) (84 atoms): 254 s on 16 vCPUs (AMD EPYC).", "rev-vdW-DF2 single point of a molecule in the DFT code, with a search for lower electronic states (4 atoms): 14 s on 8 vCPUs (AMD EPYC).", "RPBE single point of a molecule in the DFT code, with a search for lower electronic states (4 atoms): 11 s on 8 vCPUs (AMD EPYC).", "HSE06-D3(BJ) single point of a molecule in the DFT code, with a search for lower electronic states (4 atoms): 21 s on 8 vCPUs (AMD EPYC).", "ωB97M-V single point of a molecule in the DFT code, with a search for lower electronic states (4 atoms): 61 s on 8 vCPUs (AMD EPYC).", "rev-vdW-DF2 single point, with a search for lower electronic states, 4 runs (80 to 84 atoms): 69 to 140 s each on 16 vCPUs (AMD EPYC, AMD EPYC 9755, Intel Xeon).", "RPBE single point, with a search for lower electronic states, 4 runs (80 to 84 atoms): 61 to 84 s each on 16 vCPUs (AMD EPYC, Intel Xeon 6975P-C).", "HSE06-D3(BJ) single point, with a search for lower electronic states, 3 runs (80 to 84 atoms): 16 to 17 s each on one H200.", "ωB97M-V single point, with a search for lower electronic states, 2 runs (80 to 84 atoms): 45 to 46 s each on one H200.", "r²SCAN+rVV10 force constants by finite differences in the DFT code, 11 runs (80 to 84 atoms): 335 to 1,535 s each on 16 vCPUs (AMD EPYC, AMD EPYC 9755, Intel Xeon, Intel Xeon 6975P-C).", "r²SCAN+rVV10 force constants by finite differences in the DFT code (4 atoms): 80 s on 8 vCPUs (AMD EPYC).", "HSE06-D3(BJ) single point, with a search for lower electronic states (84 atoms): 20 s on one H100.", "ωB97M-V single point, with a search for lower electronic states (84 atoms): 49 s on one H100.", "rev-vdW-DF2 single points on 3 structures in the DFT code, with a search for lower electronic states, 2 runs (84 atoms): 372 to 394 s each on 16 vCPUs (AMD EPYC 9755).", "RPBE single points on 3 structures in the DFT code, with a search for lower electronic states, 2 runs (84 atoms): 421 to 589 s each on 16 vCPUs (AMD EPYC 9755).", "HSE06-D3(BJ) single points on 3 structures in the DFT code, with a search for lower electronic states, 2 runs (84 atoms): 60 to 86 s each on one H100.", "single points of a molecule or a capped cluster in HSE06-D3(BJ), ωB97M-V, r²SCAN+rVV10, in a triple-zeta basis, in the DFT code, 9 runs (4 to 29 atoms): 7 to 74 s each on 8 vCPUs (AMD EPYC, AMD EPYC 9755, Intel Xeon).", "search for open lines to the bond with the learned potential PET-MAD and D3(BJ) (84 atoms): 532 s on 16 vCPUs (AMD EPYC).", "r²SCAN+rVV10 search for a direct attack in the DFT code, with the learned potential PET-MAD choosing the steps, 2 runs (84 atoms): 424 to 1,022 s each on 16 vCPUs (AMD EPYC, Intel Xeon).", "search for an intact product with the learned potential PET-MAD and D3(BJ) (84 atoms): 422 s on 16 vCPUs (AMD EPYC)."]}